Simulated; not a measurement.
{"formula": "TlBiCr2O8", "space_group": "P-3", "property": "relaxed structure and formation energy", "method": {"name": "r²SCAN", "program": "dft", "known_error": "On oxides and halides in our tests, it missed measured formation enthalpies by 0.07 eV per atom and volumes by 1% on average. Its competing phases and elements may have used any of our builds. Put on one zero, their energies agreed within 0.13 meV per atom in nine of ten, but about one magnetic run in fifty ended in another state."}, "notes": ["A learned potential took the relaxation's first steps, and DFT finished it. No distortion of lower symmetry was looked for, except any that an order of spins or orbitals brings, so the crystal may be unstable against one.", "The values with spin–orbit coupling rest on a further run, with no atom moved. All the others leave it out. In our tests on four compounds of Pb, formation energies lay 0.12 eV per atom below measured enthalpies on average without the coupling, and 0.03 below with it.", "The hull is built from a list of measured and predicted phases of these elements, in the same method. Most of those were relaxed by a learned potential and then loosely by DFT, which in a few left the potential's cell as it was.", "In our tests the cohesive energies of 22 transition metals missed by 0.4 eV per atom on average, and a compound carries its elements' errors in proportion.", "Without spin–orbit coupling, which lowers free atoms of Tl, Pb, Bi and Po, the cohesive energy is too high.", "A label such as O1 counts that element's sites, in the structure's order.", "Our list of phases has no other structure of this formula, so none was compared.", "With spin–orbit coupling a gap in r²SCAN is usually too narrow, so it needn't be nearer the real one than the gap without."], "values": {"formation_energy_eV_per_atom": -1.637, "energy_above_hull_meV_per_atom": 0, "cohesive_energy_eV_per_atom": 4.48, "band_gap_eV": 2.23, "gap_is_direct": false, "least_direct_gap_eV": 2.4, "density_g_per_cm3": 5.23, "volume_Å3_per_atom": 17.07, "magnetic_order": "none", "formation_energy_with_spin_orbit_eV_per_atom": -1.574, "band_gap_with_spin_orbit_eV": 2.11, "least_direct_gap_with_spin_orbit_eV": 2.28, "dimensions_of_bonding": 3, "is_polar": false, "nearest_neighbours_Å": {"Cr–O": 1.6, "Bi–O": 2.31, "Tl–O": 3.09}, "neighbours": {"Tl": "12 O (6 at 3.09 and 6 at 3.16 Å) [distorted TlO₁₂ cuboctahedron]", "Bi": "6 O at 2.31 Å [BiO₆ octahedron, angles 84 to 96°]", "Cr": "4 O (1 at 1.60 and 3 at 1.66 Å) [CrO₄ tetrahedron]", "O1": "1 Cr at 1.60 Å and 3 Tl at 3.16 Å", "O2": "1 Cr at 1.66 Å, 1 Bi at 2.31 Å (Cr–O–Bi 139°) and 1 Tl at 3.09 Å"}, "shortest_distances_of_other_pairs_Å": {"Tl–Cr": 3.72, "Bi–Cr": 3.73}, "lowest_mixture_of_other_formulas": [{"formula": "Tl2Cr2O7", "space_group": "P-1", "share_of_atoms": 0.458, "formation_energy_eV_per_atom": -1.629, "structure_is_from": "the Materials Project"}, {"formula": "Bi2Cr4O15", "space_group": "P-1", "share_of_atoms": 0.35, "formation_energy_eV_per_atom": -1.683}, {"formula": "Bi6Cr2O15", "space_group": "Ccc2", "share_of_atoms": 0.192, "formation_energy_eV_per_atom": -1.559, "structure_is_from": "the Materials Project"}], "energy_above_that_mixture_meV_per_atom": -3}, "structure": {"cell": {"a": 5.436, "c": 8.003}, "sites": [["Tl", "1a", 0, 0, 0], ["Bi", "1b", 0, 0, 0.5], ["Cr", "2d", "1/3", "2/3", 0.2486], ["O", "2d", "1/3", "2/3", 0.0489], ["O", "6g", 0.0712, 0.3571, 0.3159]], "relaxed_in": "r²SCAN", "before_relaxation": {"source": "a calculated one from the Alexandria database", "space_group": "P-3", "cell": {"a": 5.672, "c": 8.119}, "sites": [["Tl", "1a", 0, 0, 0], ["Bi", "1b", 0, 0, 0.5], ["Cr", "2d", "1/3", "2/3", 0.2508], ["O", "2d", "1/3", "2/3", 0.0507], ["O", "6g", 0.1005, 0.3539, 0.3171]]}}, "notes_on_the_results": {"notes": ["Through its 12 O, Tl shares faces with 2 Bi, and edges with 6 Tl and 6 Cr. Through its 6 O, Bi shares faces with 2 Tl, and corners with 6 Cr. Through its 4 O, Cr shares edges with 3 Tl, and corners with 3 Bi.", "The formation energy is relative to hcp Tl, rhombohedral Bi, antiferromagnetic bcc Cr and O₂ molecules.", "No moments survive from a start with parallel spins.", "The band gap is indirect, from Γ to M. The least direct gap lies at M.", "Without spin–orbit coupling, a wide gap in r²SCAN of an oxide of Bi is typically within about 10% of the measured edge of absorption."]}, "run_times": {"relaxation_and_ground_state": ["The learned potential PET-OMat, first guess at the structure, which DFT may not use (12 atoms): 8 s on 4 vCPUs (Intel Xeon).", "r²SCAN single point, 2 runs (12 atoms): 6 s (36 k-points) and 15 s (48 k-points, spin-polarised) on 4 vCPUs (Intel Xeon).", "r²SCAN relaxation (12 atoms, 48 k-points, 9 steps): 25 s on 4 vCPUs (Intel Xeon).", "r²SCAN relaxation (12 atoms, 192 k-points, 2 steps): 13 s on 16 vCPUs (Intel Xeon).", "r²SCAN single point with band energies, 2 runs (12 atoms, 48 k-points): 9 s (bands at 12 k-points) and 29 s (bands at 52 k-points) on 4 vCPUs (Intel Xeon).", "r²SCAN+SOC single point with band energies, 2 runs (12 atoms, 36 k-points): 10 s (bands at 10 k-points) and 14 s (with a search for the band edges over many further k-points) on 16 vCPUs (Intel Xeon).", "Together these used 16 vCPU-minutes."]}}